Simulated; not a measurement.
{"formula": "Ca3GeO", "space_group": "Pnma", "property": "phonon spectrum", "method": {"name": "harmonic phonons by finite displacements in r²SCAN", "program": "The DFT code for the forces and phonopy 4.13 for the interpolation, with our own scripts for the force constants and sums", "known_error": "In our tests of r²SCAN on insulators without moments, the highest optical frequency at Γ, without any longitudinal shift, was typically 1.3% from the measured one (91 crystals) and the entropy at 298 K 1.2% (62), with nine in ten within about 6 and 4%, but one soft polar mode was 30% too low."}, "notes": ["The force constants are from frozen waves at 8 distinct wavevectors, on a superlattice that is at least 13 Å across.", "The LO–TO splitting is from Born charges and ε∞ found by perturbation theory with r²SCAN.", "The optical frequencies at Γ are without the shift of the longitudinal modes.", "The sums over the modes are given whether or not the crystal survives to each temperature, and leave out anharmonicity and thermal expansion.", "An instability between the calculated wavevectors could be missed, as could a weak one to a uniform strain.", "The Debye temperature is that of a Debye spectrum with the same mean frequency, and can lie far from the usual one, which rests on the sound waves.", "The dispersion's lines are in the reciprocal axes of the conventional cell, and run from Γ up to the wave that doubles the primitive cell. A point with * is interpolated, which is least sure for the lowest branches, and can make a real mode imaginary. At ζ = 0 the longitudinal modes have their shift for that direction.", "Wavevectors q are in the reciprocal axes of the conventional cell."], "caution": "The crystal's structure or ground state is in some doubt; see the notes after the results.", "structure": {"cell": {"a": 6.649, "b": 9.413, "c": 6.669}, "sites": [["Ca", "4c", 0.002, 0.25, 0.0383], ["Ca", "8d", 0.2351, 0.0195, 0.7351], ["Ge", "4c", 0.4933, 0.25, 0.9989], ["O", "4a", 0, 0, 0]], "relaxed_in": "r²SCAN", "starting_structure": "a calculated one from the Alexandria database"}, "values": {"has_imaginary_modes": false, "highest_frequency_cm-1": 429, "optical_frequencies_at_gamma_cm-1": [27, 32, 33, 59, 85, 103, 104, 108, 112, 112, 118, 124, 125, 126, 127, 128, 133, 133, 143, 146, 149, 149, 152, 153, 161, 163, 163, 170, 195, 195, 196, 198, 213, 221, 222, 227, 245, 250, 254, 262, 265, 268, 271, 333, 333, 334, 335, 335, 338, 339, 364, 376, 378, 384, 384, 386, 428], "highest_longitudinal_frequency_at_gamma_cm-1": 429, "frequencies_at_zone_boundary_cm-1": {"q = (0, 1/2, 0)": [31, 31, 62, 62, 67, 67, 81, 81, 89, 89, 103, 103, 109, 109, 119, 119, 121, 121, 130, 130, 134, 134, 141, 141, 152, 152, 160, 160, 179, 179, 196, 196, 202, 202, 209, 209, 210, 210, 235, 235, 255, 255, 260, 260, 271, 271, 328, 328, 337, 337, 337, 337, 377, 377, 380, 380, 380, 380, 413, 413], "q = (1/2, 0, 1/2)": [40, 40, 85, 85, 95, 95, 100, 100, 102, 102, 109, 109, 127, 127, 129, 129, 132, 132, 148, 148, 151, 151, 154, 154, 157, 157, 162, 162, 168, 168, 171, 171, 196, 196, 196, 196, 213, 213, 248, 248, 248, 248, 254, 254, 272, 272, 332, 332, 335, 335, 338, 338, 338, 338, 375, 375, 376, 376, 429, 429], "q = (0, 1/2, 1/2)": [66, 66, 73, 73, 81, 81, 90, 90, 97, 97, 100, 100, 113, 113, 119, 119, 121, 121, 124, 124, 136, 136, 144, 144, 174, 174, 180, 180, 180, 180, 189, 189, 201, 201, 203, 203, 225, 225, 229, 229, 234, 234, 236, 236, 307, 307, 307, 307, 356, 356, 357, 357, 358, 358, 358, 358, 385, 385, 386, 386], "q = (0, 0, 1/2)": [68, 68, 79, 79, 82, 82, 85, 85, 93, 93, 104, 104, 114, 114, 116, 116, 124, 124, 131, 131, 140, 140, 140, 140, 148, 148, 168, 168, 175, 175, 200, 200, 207, 207, 215, 215, 220, 220, 225, 225, 236, 236, 248, 248, 294, 294, 312, 312, 336, 336, 355, 355, 360, 360, 373, 373, 385, 385, 395, 395], "q = (1/2, 1/2, 0)": [73, 73, 73, 73, 84, 84, 84, 84, 103, 103, 103, 103, 119, 119, 119, 119, 127, 127, 127, 127, 137, 137, 137, 137, 179, 179, 179, 179, 185, 185, 185, 185, 198, 198, 198, 198, 229, 229, 229, 229, 235, 235, 235, 235, 305, 305, 305, 305, 356, 356, 356, 356, 358, 358, 358, 358, 385, 385, 385, 385], "q = (1/2, 0, 0)": [74, 74, 78, 78, 87, 87, 89, 89, 96, 96, 108, 108, 118, 118, 121, 121, 124, 124, 130, 130, 131, 131, 148, 148, 152, 152, 156, 156, 175, 175, 203, 203, 210, 210, 214, 214, 221, 221, 222, 222, 239, 239, 247, 247, 292, 292, 312, 312, 336, 336, 356, 356, 361, 361, 372, 372, 386, 386, 394, 394], "q = (1/2, 1/2, 1/2)": [79, 79, 79, 79, 99, 99, 99, 99, 111, 111, 111, 111, 121, 121, 121, 121, 134, 134, 134, 134, 145, 145, 145, 145, 160, 160, 160, 160, 165, 165, 165, 165, 219, 219, 219, 219, 229, 229, 229, 229, 236, 236, 236, 236, 304, 304, 304, 304, 337, 337, 337, 337, 360, 360, 360, 360, 398, 398, 398, 398]}, "dispersion_cm-1": {"(ζ, 0, 0)": {"ζ = 0": [0, 0, 0, 27, 32, 33, 59, 85, 103, 104, 108, 112, 118, 120, 125, 126, 127, 128, 133, 133, 137, 146, 149, 149, 152, 153, 161, 161, 163, 163, 170, 195, 195, 196, 198, 213, 221, 222, 227, 245, 250, 254, 265, 267, 268, 271, 333, 333, 334, 335, 338, 339, 364, 374, 376, 384, 384, 384, 386, 429], "ζ = 1/4*": [41, 46, 50, 60, 63, 68, 75, 85, 102, 109, 114, 116, 119, 121, 122, 123, 124, 127, 131, 134, 135, 140, 140, 141, 147, 152, 154, 158, 162, 171, 188, 197, 203, 209, 212, 213, 222, 222, 227, 230, 240, 243, 260, 260, 273, 286, 317, 334, 335, 341, 343, 346, 351, 370, 378, 380, 385, 386, 387, 412], "ζ = 1/2": [74, 74, 78, 78, 87, 87, 89, 89, 96, 96, 108, 108, 118, 118, 121, 121, 124, 124, 130, 130, 131, 131, 148, 148, 152, 152, 156, 156, 175, 175, 203, 203, 210, 210, 214, 214, 221, 221, 222, 222, 239, 239, 247, 247, 292, 292, 312, 312, 336, 336, 356, 356, 361, 361, 372, 372, 386, 386, 394, 394]}, "(0, ζ, 0)": {"ζ = 0": [0, 0, 0, 27, 32, 33, 59, 85, 104, 104, 108, 112, 112, 118, 124, 125, 126, 128, 133, 133, 143, 146, 149, 149, 152, 153, 161, 162, 163, 163, 170, 195, 195, 196, 198, 213, 221, 222, 227, 245, 250, 254, 262, 268, 269, 271, 333, 334, 335, 335, 338, 338, 364, 374, 376, 378, 384, 384, 390, 428], "ζ = 1/4*": [27, 32, 34, 40, 47, 55, 68, 81, 92, 104, 108, 108, 115, 119, 119, 121, 125, 127, 128, 132, 134, 137, 142, 147, 150, 151, 158, 166, 167, 180, 187, 193, 195, 196, 200, 214, 216, 222, 225, 248, 248, 253, 260, 266, 270, 271, 320, 335, 335, 338, 338, 351, 357, 377, 378, 380, 383, 385, 395, 426], "ζ = 1/2": [31, 31, 62, 62, 67, 67, 81, 81, 89, 89, 103, 103, 109, 109, 119, 119, 121, 121, 130, 130, 134, 134, 141, 141, 152, 152, 160, 160, 179, 179, 196, 196, 202, 202, 209, 209, 210, 210, 235, 235, 255, 255, 260, 260, 271, 271, 328, 328, 337, 337, 337, 337, 377, 377, 380, 380, 380, 380, 413, 413]}, "(0, 0, ζ)": {"ζ = 0": [0, 0, 0, 27, 32, 33, 59, 85, 103, 104, 108, 112, 115, 118, 124, 125, 126, 127, 128, 133, 142, 143, 147, 149, 152, 153, 161, 163, 163, 169, 170, 195, 195, 196, 198, 213, 221, 222, 227, 245, 250, 254, 262, 265, 271, 273, 333, 333, 334, 335, 338, 339, 364, 372, 378, 378, 384, 386, 389, 428], "ζ = 1/4*": [41, 47, 51, 57, 61, 61, 75, 95, 99, 102, 107, 111, 113, 118, 120, 121, 124, 127, 127, 132, 133, 133, 141, 152, 152, 153, 160, 163, 165, 176, 179, 196, 202, 210, 211, 214, 217, 225, 228, 236, 238, 240, 255, 261, 278, 287, 318, 334, 335, 341, 344, 346, 351, 369, 377, 377, 386, 388, 391, 412], "ζ = 1/2": [68, 68, 79, 79, 82, 82, 85, 85, 93, 93, 104, 104, 114, 114, 116, 116, 124, 124, 131, 131, 140, 140, 140, 140, 148, 148, 168, 168, 175, 175, 200, 200, 207, 207, 215, 215, 220, 220, 225, 225, 236, 236, 248, 248, 294, 294, 312, 312, 336, 336, 355, 355, 360, 360, 373, 373, 385, 385, 395, 395]}}, "density_of_states": {"bin_width_cm-1": 25, "percent_of_modes": [0, 1, 5, 8, 14, 11, 8, 6, 9, 8, 2, 3, 3, 7, 6, 6, 1, 0]}, "mean_frequency_cm-1": 204, "mean_frequency_by_element_cm-1": {"Ca": 184, "Ge": 120, "O": 349}, "debye_temperature_of_the_mean_frequency_K": 392, "widest_gap_cm-1": 0, "zero_point_energy_meV_per_atom": 38.0, "vibrational_free_energy_meV_per_atom": {"50 K": 38, "100 K": 35, "200 K": 18, "298 K": -8, "600 K": -130, "1000 K": -351}, "vibrational_entropy_J_per_K_mol_atoms": {"50 K": 2.6, "100 K": 9.3, "200 K": 21.3, "298 K": 29.9, "600 K": 46.5, "1000 K": 59.0}, "isochoric_heat_capacity_J_per_K_mol_atoms": {"50 K": 5.9, "100 K": 13.6, "200 K": 20.4, "298 K": 22.7, "600 K": 24.3, "1000 K": 24.7}, "isochoric_specific_heat_at_298_K_J_per_g_K": 0.543, "mean_on_site_force_constant_N_per_m": {"Ca": 95, "Ge": 66, "O": 118}, "rms_displacement_along_one_axis_at_298_K_Å": {"Ca": 0.108, "Ge": 0.095, "O": 0.081}, "rms_displacement_along_one_axis_at_0_K_Å": {"Ca": 0.054, "Ge": 0.046, "O": 0.057}, "rms_displacement_by_axis_at_298_K_Å": {"Ca": {"a": 0.111, "b": 0.108, "c": 0.107}, "Ge": {"a": 0.096, "b": 0.095, "c": 0.095}, "O": {"a": 0.08, "b": 0.081, "c": 0.081}}}, "ground_state": {"method": "r²SCAN", "program": "dft", "energy_above_hull_meV_per_atom": 0, "magnetic_order": "none"}, "notes_on_the_results": {"notes": ["The zone's boundary is listed only where a wave doubles the cell. The softest mode there has 89% of its kinetic energy on Ca and 10% on Ge. Ca moves furthest.", "The spectrum has no gap wider than 6 cm⁻¹.", "The remaining notes are on the crystal's structure and ground state.", "In r²SCAN, a gap as narrow as this crystal's is often half the real one, or less."]}, "run_times": {"this_property": ["r²SCAN single point, 81 runs: from 23 s (20 atoms, 192 k-points) to 2.5 min (40 atoms, 96 k-points) on 16 vCPUs (AMD EPYC), summing to 2.1 h.", "r²SCAN DFPT permittivity and Born charges with their ground state (20 atoms, 96 k-points, 567-point k-mesh for the density and further k-points of its own for the field's response): 11 min on 16 vCPUs (AMD EPYC).", "phonopy, phonon spectrum and thermal properties from given force constants (20 atoms): 4 s on 4 vCPUs (AMD EPYC).", "phonopy, phonon density of states from given force constants (20 atoms): 3 s on 4 vCPUs (AMD EPYC).", "phonopy, phonon dispersion from given force constants (20 atoms): 2 s on 4 vCPUs (AMD EPYC).", "Together these used 36 vCPU-hours."]}}